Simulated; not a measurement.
{"formula": "Sc(NO3)3·5H2O", "space_group": "P-1", "property": "electric field gradients and quadrupole couplings", "method": {"name": "r²SCAN+rVV10", "program": "dft", "known_error": "In our tests on 74 crystals, 83 quadrupole couplings of various elements lay typically 10% from the measured ones, and within 25% four times in five, though small ones can be far off."}, "notes": ["The gradients are for atoms at rest. Vzz is the tensor's principal value of largest size. A coupling is the size of eQVzz/h, for the isotope's tabulated quadrupole moment Q (Stone, IAEA, INDC(NDS)-0833, 2021). A site's number counts its element's sites in the structure's order.", "Our tests had no ²H, and no ¹⁴N in a molecule. Where water or a CH₃, NH₃ or NH₄ group turns, a measured coupling is an average, and can be far smaller.", "The remaining notes are on the crystal's structure and ground state.", "In a crystal of molecules, the gap in r²SCAN+rVV10 was typically 35 to 45% narrower than by G₀W₀ in our tests."], "caution": "Some of these results are doubtful; see the notes after them.", "structure": {"cell": {"a": 7.963, "b": 8.459, "c": 9.187, "alpha": 85.54, "beta": 70.12, "gamma": 66.71}, "sites": [["Sc", "2i", 0.1735, 0.1996, 0.2237], ["N", "2i", 0.1671, 0.0539, 0.9747], ["N", "2i", 0.3965, 0.9241, 0.3414], ["N", "2i", 0.4716, 0.4966, 0.7743], ["H", "2i", -0.0091, 0.5706, 0.2393], ["H", "2i", 0.06, 0.157, 0.7434], ["H", "2i", 0.1111, 0.5157, 0.8342], ["H", "2i", 0.1213, 0.7119, 0.2973], ["H", "2i", 0.1388, 0.8657, 0.5616], ["H", "2i", 0.149, 0.2947, 0.5116], ["H", "2i", 0.2366, 0.7191, 0.6587], ["H", "2i", 0.3148, 0.3514, 0.3915], ["H", "2i", 0.3564, 0.3715, 0.0033], ["H", "2i", 0.5276, 0.2033, 0.0228], ["O", "2i", 0.0015, 0.4618, 0.1969], ["O", "2i", 0.0169, 0.2555, 0.683], ["O", "2i", 0.093, 0.2141, 0.0035], ["O", "2i", 0.1115, 0.791, 0.6452], ["O", "2i", 0.1692, 0.9846, 0.8625], ["O", "2i", 0.2097, 0.9832, 0.3946], ["O", "2i", 0.2048, 0.3204, 0.4034], ["O", "2i", 0.2421, 0.9657, 0.0734], ["O", "2i", 0.3096, 0.5157, 0.8757], ["O", "2i", 0.3784, 0.6166, 0.2126], ["O", "2i", 0.3913, 0.2782, 0.0735], ["O", "2i", 0.4647, -0.0017, 0.2258], ["O", "2i", 0.4758, 0.5937, 0.6642], ["O", "2i", 0.496, 0.8082, 0.3996]], "relaxed_in": "r²SCAN+rVV10", "starting_structure": "a measured one from the Crystallography Open Database"}, "values": {"sites": {"Sc": {"Vzz_1e21_V_per_m2": 1.45, "asymmetry": 0.73, "Vzz_axis": "at 78° to its shortest bond (to O)", "isotope": "45Sc", "quadrupole_coupling_size_MHz": 7.69, "highest_NQR_line_MHz": 1.55}, "N1": {"Vzz_1e21_V_per_m2": 0.61, "asymmetry": 0.43, "isotope": "14N", "quadrupole_coupling_size_MHz": 0.3, "highest_NQR_line_MHz": 0.257}, "N2": {"Vzz_1e21_V_per_m2": 0.78, "asymmetry": 0.37, "isotope": "14N", "quadrupole_coupling_size_MHz": 0.384, "highest_NQR_line_MHz": 0.324}, "N3": {"Vzz_1e21_V_per_m2": -0.39, "asymmetry": 0.7, "isotope": "14N", "quadrupole_coupling_size_MHz": 0.191, "highest_NQR_line_MHz": 0.176}, "H1": {"Vzz_1e21_V_per_m2": 3.02, "asymmetry": 0.16, "isotope": "2H", "quadrupole_coupling_size_MHz": 0.208, "highest_NQR_line_MHz": 0.165}, "H2": {"Vzz_1e21_V_per_m2": 3.65, "asymmetry": 0.11, "isotope": "2H", "quadrupole_coupling_size_MHz": 0.252, "highest_NQR_line_MHz": 0.196}, "H3": {"Vzz_1e21_V_per_m2": 3.59, "asymmetry": 0.13, "isotope": "2H", "quadrupole_coupling_size_MHz": 0.248, "highest_NQR_line_MHz": 0.194}, "H4": {"Vzz_1e21_V_per_m2": 3.65, "asymmetry": 0.11, "isotope": "2H", "quadrupole_coupling_size_MHz": 0.252, "highest_NQR_line_MHz": 0.196}, "H5": {"Vzz_1e21_V_per_m2": 3.49, "asymmetry": 0.14, "isotope": "2H", "quadrupole_coupling_size_MHz": 0.241, "highest_NQR_line_MHz": 0.189}, "H6": {"Vzz_1e21_V_per_m2": 3.08, "asymmetry": 0.14, "isotope": "2H", "quadrupole_coupling_size_MHz": 0.213, "highest_NQR_line_MHz": 0.167}, "H7": {"Vzz_1e21_V_per_m2": 3.26, "asymmetry": 0.15, "isotope": "2H", "quadrupole_coupling_size_MHz": 0.225, "highest_NQR_line_MHz": 0.178}, "H8": {"Vzz_1e21_V_per_m2": 3.44, "asymmetry": 0.13, "isotope": "2H", "quadrupole_coupling_size_MHz": 0.238, "highest_NQR_line_MHz": 0.186}, "H9": {"Vzz_1e21_V_per_m2": 2.9, "asymmetry": 0.16, "isotope": "2H", "quadrupole_coupling_size_MHz": 0.2, "highest_NQR_line_MHz": 0.158}, "H10": {"Vzz_1e21_V_per_m2": 3.57, "asymmetry": 0.12, "isotope": "2H", "quadrupole_coupling_size_MHz": 0.247, "highest_NQR_line_MHz": 0.193}, "O1": {"Vzz_1e21_V_per_m2": -13.9, "asymmetry": 0.64, "isotope": "17O", "quadrupole_coupling_size_MHz": 8.6, "highest_NQR_line_MHz": 2.42}, "O2": {"Vzz_1e21_V_per_m2": -13.3, "asymmetry": 0.8, "isotope": "17O", "quadrupole_coupling_size_MHz": 8.24, "highest_NQR_line_MHz": 2.25}, "O3": {"Vzz_1e21_V_per_m2": 20.6, "asymmetry": 0.64, "isotope": "17O", "quadrupole_coupling_size_MHz": 12.8, "highest_NQR_line_MHz": 3.58}, "O4": {"Vzz_1e21_V_per_m2": -13.8, "asymmetry": 0.65, "isotope": "17O", "quadrupole_coupling_size_MHz": 8.53, "highest_NQR_line_MHz": 2.39}, "O5": {"Vzz_1e21_V_per_m2": -19.7, "asymmetry": 0.99, "isotope": "17O", "quadrupole_coupling_size_MHz": 12.2, "highest_NQR_line_MHz": 3.23}, "O6": {"Vzz_1e21_V_per_m2": 21.6, "asymmetry": 0.38, "isotope": "17O", "quadrupole_coupling_size_MHz": 13.4, "highest_NQR_line_MHz": 3.9}, "O7": {"Vzz_1e21_V_per_m2": -13.5, "asymmetry": 0.71, "isotope": "17O", "quadrupole_coupling_size_MHz": 8.35, "highest_NQR_line_MHz": 2.32}, "O8": {"Vzz_1e21_V_per_m2": 21.5, "asymmetry": 0.44, "isotope": "17O", "quadrupole_coupling_size_MHz": 13.3, "highest_NQR_line_MHz": 3.86}, "O9": {"Vzz_1e21_V_per_m2": 21.9, "asymmetry": 0.67, "isotope": "17O", "quadrupole_coupling_size_MHz": 13.5, "highest_NQR_line_MHz": 3.78}, "O10": {"Vzz_1e21_V_per_m2": 21.2, "asymmetry": 0.9, "isotope": "17O", "quadrupole_coupling_size_MHz": 13.1, "highest_NQR_line_MHz": 3.53}, "O11": {"Vzz_1e21_V_per_m2": -12.5, "asymmetry": 0.74, "isotope": "17O", "quadrupole_coupling_size_MHz": 7.72, "highest_NQR_line_MHz": 2.13}, "O12": {"Vzz_1e21_V_per_m2": 21.1, "asymmetry": 0.6, "isotope": "17O", "quadrupole_coupling_size_MHz": 13.0, "highest_NQR_line_MHz": 3.69}, "O13": {"Vzz_1e21_V_per_m2": 21.2, "asymmetry": 0.74, "isotope": "17O", "quadrupole_coupling_size_MHz": 13.2, "highest_NQR_line_MHz": 3.63}, "O14": {"Vzz_1e21_V_per_m2": -20.9, "asymmetry": 0.86, "isotope": "17O", "quadrupole_coupling_size_MHz": 13.0, "highest_NQR_line_MHz": 3.51}}}, "ground_state": {"method": "r²SCAN+rVV10", "program": "dft", "energy_above_hull_meV_per_atom": 0, "magnetic_order": "none"}, "notes_on_the_results": {"notes": ["Where the asymmetry is near 1, Vzz's sign and axis say little.", "The remaining notes are on the crystal's structure and ground state.", "Its volume ends 6% smaller than in the measured structure from which it began. The calculation leaves out thermal and zero-point expansion."]}, "run_times": {"this_property": ["r²SCAN+rVV10 single point with electric field gradients (56 atoms, 80 k-points): 30 s on 16 vCPUs (AMD EPYC)."]}}